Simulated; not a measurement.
{"formula": "Tl3MoF6", "space_group": "R-3m", "property": "band gap", "method": {"name": "HSE06, without phonons or spin–orbit coupling", "program": "dft", "known_error": "In our one test on a magnet of a 4d or 5d metal HSE06's gap was about 2 eV wider than the measured one, and in 44 magnetic insulators of 3d metals it missed by 0.7 eV on average."}, "notes": ["The least direct gap is taken within one spin.", "Spin–orbit coupling, which is left out, may narrow this gap.", "In our tests on 202 insulators with thallium, it took 0.15 eV off the gap in the median, and up to 1.0.", "HSE06's band edges were sought on its k-mesh, at points where the ground state's bands lie at or near their edges, and where its own levels pointed to a narrower gap. So a place that symmetry doesn't fix is usually taken from those bands, and is only rough.", "An atomic sphere holds only a third to three quarters of a 4d or 5d ion's spin.", "Coordinates of k are in the reciprocal axes of the conventional cell.", "The remaining notes are on the crystal's structure and ground state.", "The gap in r²SCAN+U may be too narrow, but a U on Mo or W can also open a gap in a crystal that is really a metal.", "r²SCAN+U can choose the wrong magnetic order, or give one to a crystal that really has none."], "caution": "The crystal's structure or ground state is in some doubt; see the notes after the results.", "values": {"band_gap_eV": 1.78, "gap_type": "indirect", "valence_top_at": "near k = (0, 0, 0.86)", "conduction_bottom_at": "zone-boundary point k = (0, 0, 1.5)", "least_direct_gap_eV": 1.84, "least_direct_gap_at": "zone-boundary point k = (0, 0, 1.5)", "band_gap_with_spin_orbit_eV": null, "sizes_of_the_largest_moments_within_atomic_spheres_μB": {"Mo": 1.77}}, "structure": {"cell": {"a": 9.595, "c": 14.114}, "sites": [["Tl", "18h", 0.1247, 0.8753, 0.2222], ["Mo", "3a", 0, 0, 0], ["Mo", "3b", 0, 0, 0.5], ["F", "18h", 0.0979, 0.9021, 0.9079], ["F", "18h", 0.1043, 0.8957, 0.5793]], "relaxed_in": "r²SCAN+U (U = 2.7 eV on Mo)", "starting_structure": "a calculated one from the Alexandria database"}, "ground_state": {"method": "r²SCAN+U", "program": "dft", "energy_above_hull_meV_per_atom": 41, "band_gap_eV": 1.93, "band_gap_with_spin_orbit_eV": 1.8, "magnetic_order": "ferromagnetic", "kind_of_order_is_decided_in_this_method": false}, "notes_on_the_results": {"notes": ["At their nearest, the two edges' k-points lie 0.29 Å⁻¹ apart.", "Both edges belong to the majority spin.", "HSE06 with spin–orbit coupling isn't set up here for magnets. The change that the coupling makes in r²SCAN+U would leave a gap of 1.65 eV, but what it does to this partly filled shell there needn't hold in HSE06.", "The remaining notes are on the crystal's structure and ground state.", "The magnetic order is undecided, since the lowest states are too close to rank with confidence."]}, "run_times": {"this_property": ["HSE06 single point with band energies (20 atoms, 3×3×3 k-mesh, bands at 4 k-points, spin-polarised): 2.2 min on 16 vCPUs (Intel Xeon).", "PBEsol+U single point (20 atoms, 9 k-points, spin-polarised): 10 s on 4 vCPUs (Intel Xeon).", "HSE06 single point (20 atoms, 3×3×3 k-mesh, spin-polarised): 41 s on 16 vCPUs (Intel Xeon).", "Together these used 47 vCPU-minutes."]}}